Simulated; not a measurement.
{"formula": "Na2BaSnTe4", "space_group": "I-42m", "property": "relaxed structure and formation energy", "method": {"name": "r²SCAN+rVV10", "program": "dft"}, "notes": ["A learned potential took the relaxation's first steps, and DFT finished it. No distortion of lower symmetry was looked for, except any that an order of spins or orbitals brings, so the crystal may be unstable against one.", "The values with spin–orbit coupling rest on a further run, with no atom moved. All the others leave it out.", "The hull is built from a list of measured and predicted phases of these elements, in the same method. Most of those were relaxed by a learned potential and then loosely by DFT, which in a few left the potential's cell as it was.", "The formation energy is relative to bcc Na, bcc Ba, grey Sn and trigonal Te.", "Our list of phases has no other structure of this formula, so none was compared.", "Without spin–orbit coupling, a narrow gap in r²SCAN+rVV10 of a compound of Sb, Te, Hg or Tl can be too wide as well as too narrow."], "values": {"formation_energy_eV_per_atom": -1.059, "energy_above_hull_meV_per_atom": 0, "cohesive_energy_eV_per_atom": 3.31, "band_gap_eV": 0.74, "gap_is_direct": true, "least_direct_gap_eV": 0.74, "density_g_per_cm3": 5.06, "volume_Å3_per_atom": 33.35, "magnetic_order": "none", "formation_energy_with_spin_orbit_eV_per_atom": -1.055, "band_gap_with_spin_orbit_eV": 0.75, "least_direct_gap_with_spin_orbit_eV": 0.75, "dimensions_of_bonding": 3, "is_polar": false, "nearest_neighbours_Å": {"Sn–Te": 2.77, "Na–Te": 3.24, "Ba–Te": 3.55}, "neighbours": {"Na": "8 Te (4 at 3.24 and 4 at 3.93 Å)", "Ba": "8 Te (4 at 3.55 and 4 at 3.65 Å) [BaTe₈ triangular dodecahedron]", "Sn": "4 Te at 2.77 Å [SnTe₄ tetrahedron]", "Te": "1 Sn at 2.77 Å, 4 Na (2 at 3.24 and 2 at 3.93 Å) and 2 Ba at 3.55 and 3.65 Å"}, "shortest_distances_of_other_pairs_Å": {"Na–Ba": 3.97, "Na–Sn": 3.97}, "lowest_mixture_of_other_formulas": [{"formula": "Na4SnTe4", "space_group": "P2_12_12_1", "share_of_atoms": 0.543, "formation_energy_eV_per_atom": -0.844, "structure_is_from": "the Materials Project"}, {"formula": "Ba2SnTe5", "space_group": "Pnma", "share_of_atoms": 0.241, "formation_energy_eV_per_atom": -1.176, "structure_is_from": "the Materials Project"}, {"formula": "BaTe", "space_group": "Fm-3m", "share_of_atoms": 0.129, "formation_energy_eV_per_atom": -2.114, "structure_is_from": "the Materials Project"}, {"formula": "NaSn4Te5", "space_group": "Immm", "share_of_atoms": 0.086, "formation_energy_eV_per_atom": -0.415, "structure_is_from": "Alexandria"}], "energy_above_that_mixture_meV_per_atom": -7}, "structure": {"cell": {"a": 7.946, "c": 8.451}, "sites": [["Na", "4c", 0, 0.5, 0], ["Ba", "2a", 0, 0, 0], ["Sn", "2b", 0, 0, 0.5], ["Te", "8i", 0.205, 0.205, 0.3189]], "relaxed_in": "r²SCAN+rVV10", "before_relaxation": {"source": "a calculated one, made by putting other elements into a structure from the Materials Project or the Crystallography Open Database and relaxing it with the learned potential PET-OMat", "space_group": "I-42m", "cell": {"a": 8.036, "c": 8.59}, "sites": [["Na", "4c", 0, 0.5, 0], ["Ba", "2a", 0, 0, 0], ["Sn", "2b", 0, 0, 0.5], ["Te", "8i", 0.2045, 0.2045, 0.3179]]}}, "notes_on_the_results": {"notes": ["Through its 8 Te, Na shares faces with 2 Na and 2 Ba, edges with 4 Na, 4 Ba and 2 Sn, and corners with 8 Na and 4 Sn. Through its 8 Te, Ba shares faces with 4 Na, edges with 8 Na and 2 Sn, and corners with 8 Ba and 4 Sn. Through its 4 Te, Sn shares edges with 4 Na and 2 Ba, and corners with 8 Na and 4 Ba.", "The relaxed crystal is itself among the listed phases, one from our own calculations.", "No moments survive from a start with parallel spins.", "The band gap is direct, at the zone-boundary point k = (0, 0, 1). Here k is in the reciprocal axes of the conventional cell."], "on_the_method": {"known_error": "On compounds with a large volume per atom in our tests, it missed measured formation enthalpies by 0.06 eV per atom and volumes by 1.7% on average. Its competing phases and elements may have used any of our builds. Put on one zero, their energies agreed within 0.13 meV per atom in nine of ten, but about one magnetic run in fifty ended in another state."}}, "run_times": {"relaxation_and_ground_state": ["r²SCAN+rVV10 single point, 3 runs (8 atoms): from 18 s (32 k-points, spin-polarised) to 23 s (192 k-points) on 4 vCPUs (Intel Xeon), summing to 61 s.", "r²SCAN+rVV10 relaxation (8 atoms, 4×4×4 k-mesh, 6 steps): 30 s on 4 vCPUs (Intel Xeon).", "r²SCAN+rVV10 single point with band energies (8 atoms, 5×5×5 k-mesh, bands at 59 k-points): 16 s on 16 vCPUs (Intel Xeon).", "r²SCAN+rVV10 single point with band energies (8 atoms, 5×5×5 k-mesh, bands at 3 k-points): 16 s on 4 vCPUs (Intel Xeon).", "r²SCAN+rVV10+SOC single point with band energies (8 atoms, 75 k-points, bands at 8 k-points): 5 s on 16 vCPUs (AMD EPYC).", "Together these used 13 vCPU-minutes."]}}